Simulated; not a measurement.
{"material": "amorphous As₈Se₆₄Te₂₈", "family": "selector and phase-change alloys", "design": {"base": "Se", "second": "Te", "second_percent": 28, "third": "As", "third_percent": 8, "fourth": null, "fourth_percent": 0}, "nominal_atomic_percent": {"As": 8.0, "Se": 64.0, "Te": 28.0}, "method": "One cell of this glass. A learned potential (a NEP) made a melt of about 100 atoms at 1400 K. The DFT code then cooled it on r²SCAN+rVV10's own forces, from 1200 to 300 K at 14 K/ps under 0.3 GPa, at Γ, with large-core PAW datasets, a cutoff of 300 eV, a smearing of 0.15 eV, steps of 10 fs and a loose convergence of the electrons. It then relaxed the atoms and the volume at 0 K, with its usual datasets. One cell's values scatter about the glass's. The load was chosen to bring six trial glasses near their measured densities when a learned potential cooled them. So fast a quench leaves more disorder than a real glass has, and the composition may really crystallise or unmix. The DFT code calculated the cells in r²SCAN+rVV10 at Γ, without spin. A cell counts as relaxed if no force is over 0.15 eV/Å. A learned potential proposes how the ions follow a strain or a field, and directions in which it slides are pinned. That can leave one cell's modulus a fifth too high. The moduli are Voigt's averages, an upper bound. Neighbours are counted within 0.4 Å of the sum of their covalent radii but not across four-membered rings, and their means are over the atoms. The mean bond length averages each kind of bond's median. The formation energy is from the elements' crystals, in the same build and at the same cutoff but on their own k-meshes, with no correction. The electrons' responses are plain r²SCAN's. ε∞ and the Born charges are by perturbation theory, on a shifted 2×2×2 mesh. The spectrum is the DFT code's, of independent electrons on a 2×2×2 mesh, with the empty bands raised by HSE06's shift. Tauc's line is fitted where α is 100,000 to 400,000 per cm. The index is at 1550 nm, from that spectrum alone. The index leaves out the defects' absorption, below the Tauc gap or under 0.25 eV in r²SCAN. From that cut up to the foot of the range of Tauc's fit, or to 0.2 eV above the cut if that is higher, ε₂ is capped by a curve of Tauc's form, (1 − cut/E)², which is scaled to meet the spectrum there, so that ε₂ falls to zero with no step. That shape is a choice. The cut, and the share of ε₂ that the cap keeps, are the whole glass's. A nearly gapless cell's index can be a fifth from the others'. In plain r²SCAN this cell's gap is 0.59 eV at Γ, but 0.42 eV on the spectrum's mesh, so a gap at Γ overstates its band gap.", "check_against_measurements": "None of these values has been checked against measurements.", "atoms_in_the_cell": {"As": 8, "Se": 64, "Te": 28}, "density_g_per_cm3": 4.856, "youngs_modulus_gpa": null, "mean_coordination": 2.2, "mean_bond_length_angstrom": 2.532, "formation_energy_ev_per_atom": 0.066, "static_dielectric_constant": 15.947, "refractive_index": 3.282, "tauc_gap_ev": 1.118, "bulk_modulus_gpa": null, "shear_modulus_gpa": null, "electronic_dielectric_constant": 10.904, "hse06_gap_between_levels_at_gamma_ev": 0.924, "failures": [], "structure_relaxed_by_dft": {"cubic_cell_side_angstrom": 14.667, "positions_angstrom": {"As": [[1.22, 4.852, 3.122], [0.627, 10.841, 8.261], [12.859, 0.398, 0.699], [1.225, 0.038, 7.75], [14.201, 7.647, 4.232], [3.173, 3.101, 9.669], [10.862, 1.914, 6.831], [10.721, 3.665, 0.071]], "Se": [[1.085, 12.504, 11.645], [9.008, 4.595, 10.6], [14.227, 13.044, 0.772], [9.535, 2.494, 11.396], [11.523, 14.017, 2.353], [13.691, 12.161, 6.996], [3.071, 5.293, 8.602], [1.251, 9.061, 6.706], [2.859, 11.655, 0.485], [12.133, 1.887, 8.919], [8.924, 14.5, 9.077], [6.532, 12.551, 4.493], [1.794, 1.182, 14.406], [10.155, 11.353, 6.976], [14.189, 5.037, 10.308], [3.618, 9.113, 6.861], [5.512, 2.698, 9.726], [2.377, 11.083, 4.082], [6.548, 8.022, 8.446], [3.475, 7.809, 13.435], [12.276, 5.946, 9.346], [4.891, 11.567, 9.174], [14.531, 1.308, 3.244], [12.733, 9.567, 4.868], [10.618, 9.749, 11.529], [4.603, 5.231, 6.87], [0.134, 1.045, 10.874], [2.193, 3.013, 5.665], [7.452, 3.135, 4.433], [2.577, 10.779, 12.247], [3.593, 4.555, 3.202], [10.728, 6.102, 11.147], [1.847, 9.668, 1.123], [6.78, 14.254, 6.05], [9.236, 12.464, 14.001], [8.014, 11.193, 7.953], [11.731, 0.293, 13.196], [4.461, 6.208, 12.044], [9.941, 5.928, 14.662], [0.624, 2.34, 7.291], [3.155, 12.772, 2.694], [7.97, 9.02, 1.749], [13.607, 8.924, 11.088], [5.951, 7.205, 4.54], [7.371, 8.286, 12.765], [10.516, 4.261, 6.239], [13.344, 9.497, 8.816], [10.363, 8.352, 8.205], [8.661, 1.832, 7.826], [0.356, 3.079, 1.71], [6.864, 14.269, 11.784], [6.786, 10.096, 11.474], [6.672, 5.791, 7.904], [6.259, 8.793, 0.157], [6.579, 14.175, 0.921], [8.804, 12.54, 3.618], [10.652, 8.957, 4.127], [10.694, 3.264, 2.466], [10.017, 13.218, 5.508], [5.3, 1.447, 1.664], [12.664, 6.299, 3.009], [12.754, 8.193, 1.336], [3.557, 0.029, 7.273], [0.438, 13.625, 5.727]], "Te": [[8.505, 2.407, 13.824], [1.249, 6.065, 0.761], [9.597, 0.974, 2.928], [5.39, 13.209, 13.602], [5.544, 1.743, 5.408], [4.1, 2.602, 13.997], [3.561, 8.872, 2.912], [3.354, 9.694, 10.007], [9.54, 7.588, 6.094], [10.744, 10.714, 0.306], [6.812, 3.577, 1.886], [6.957, 9.357, 6.206], [3.976, 6.296, 1.16], [2.638, 4.305, 12.064], [11.446, 14.094, 8.679], [3.725, 11.811, 6.789], [6.583, 4.415, 13.379], [13.104, 11.489, 13.781], [12.823, 4.212, 5.148], [2.327, 0.071, 12.175], [5.235, 0.099, 9.752], [7.919, 6.793, 3.039], [13.27, 2.201, 12.468], [9.04, 11.543, 11.419], [14.23, 6.177, 6.455], [0.713, 7.157, 11.384], [12.289, 6.783, 13.976], [2.229, 0.928, 4.084]]}}, "notes_on_the_results": {"why_null": "Values of youngs_modulus_gpa, bulk_modulus_gpa and shear_modulus_gpa that aren't known to be sound are left out."}, "run_times": ["melt and quench on a learned NEP in LAMMPS, and an anneal on PET-MAD-S 1.6, of which only 4 hot melts are used here, 6 runs (100 atoms): 993 to 1,330 s each on 4 vCPUs (AMD EPYC).", "r²SCAN+rVV10 dynamics in the DFT code, for one of a quench's four stages, 16 runs (100 atoms): 171 to 332 s each on one H100.", "r²SCAN+rVV10 relaxation, 4 runs (100 atoms): 336 to 581 s each on 8 vCPUs (Intel Xeon).", "r²SCAN optical spectrum and HSE06 levels in the DFT code, 4 runs (100 atoms): 133 to 342 s each on 16 vCPUs (AMD EPYC, Intel Xeon).", "r²SCAN+rVV10 elastic constants in the DFT code, with the ions' moves proposed by the learned potential PET-MAD-S 1.6, 4 runs (100 atoms): 253 to 561 s each on 16 vCPUs (AMD EPYC, Intel Xeon).", "r²SCAN response to a field in the DFT code, 4 runs (100 atoms): 24 to 31 s each on one H100.", "r²SCAN+rVV10 force constants in the DFT code, along moves proposed by the learned potential PET-MAD-S 1.6, 4 runs (100 atoms): 154 to 215 s each on 16 vCPUs (AMD EPYC)."]}